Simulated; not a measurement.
{"formula": "Ba4HfRu3O12", "space_group": "R-3m", "property": "surface energy and band edges", "of": {"face": "(0 1 -1 2)", "termination": "BaO, with BaO2 at 0.83 Å beneath it as cut"}, "method": {"name": "r²SCAN on a slab, with HSE06 for the band edges that are marked so", "program": "dft", "known_error": "Magnets with a gap are untested, and on ten faces of other crystals ionisation energies were on average 0.8 eV too low in r²SCAN and 0.4 eV off in HSE06, and up to 1.7 and 1.1 too low."}, "notes": ["The slab was started in the crystal's magnetic order, and no other was tried at the face.", "The moments are sizes, for each element's outermost atoms, however deep those lie. Each is within a sphere whose radius is about 0.4 of its atom's shortest bond, so a change in that bond at the face changes the value by that alone.", "The cut breaks 27.1 Ba–O (2.82 to 3.01 Å) and 3.4 Ru–O (1.99 Å) bonds per nm², for the two new faces together.", "The slab's atoms weren't shaken in DFT, so any distortion that orders the orbitals at the face may have been missed. In our tests with a U on six faces whose ions have a choice of orbitals, shaking lowered two surface energies, by 12 and 23%.", "The slab is bare and stoichiometric. A learned potential (PET-OMat) chose its cut and starting positions, from which r²SCAN relaxed it, with its middle held. A reconstruction may have been missed.", "The values leave out spin–orbit coupling.", "The remaining notes are on the crystal's structure and ground state.", "The magnetic orders were compared without spin–orbit coupling, which is strong on Ru, and can change which is lowest.", "r²SCAN can choose the wrong magnetic order, or give one to a crystal that really has none."], "caution": "The crystal's structure or ground state is in some doubt; see the notes after the results.", "values": {"surface_energy_J_per_m2": 1.02, "ionisation_energy_eV": 3.13, "electron_affinity_eV": 2.79, "ionisation_energy_hse06_eV": 3.83, "electron_affinity_hse06_eV": 2.47, "gap_at_face_eV": 0.34, "tensile_surface_stress_averaged_over_directions_N_per_m": 0.8, "outer_atoms_move_out_from_slab_middle_A": {"O": -0.13, "Ba": -0.18}, "moment_within_spheres_of_topmost_atoms_μB": {"Ru": 0.85}, "their_moment_within_spheres_in_the_crystal_μB": {"Ru": 1.12}}, "structure": {"cell": {"a": 5.8, "c": 28.844}, "sites": [["Ba", "6c", 0, 0, 0.1288], ["Ba", "6c", 0, 0, 0.2867], ["Hf", "3a", 0, 0, 0], ["Ru", "3b", 0, 0, 0.5], ["Ru", "6c", 0, 0, 0.4125], ["O", "18h", 0.1553, 0.8447, 0.4555], ["O", "18h", 0.1641, 0.8359, 0.6259]], "relaxed_in": "r²SCAN", "starting_structure": "a guess, made by putting other elements into another crystal's structure, and relaxing or resizing it with learned potentials", "slab": {"atoms": 120, "thickness_A": 28.5, "surface_cell": {"a": 5.8, "b": 10.18, "gamma": 90.0}}}, "ground_state": {"method": "r²SCAN", "program": "dft", "energy_above_hull_meV_per_atom": 0, "magnetic_order": "antiferromagnetic", "kind_of_order_is_decided_in_this_method": false}, "notes_on_the_results": {"notes": ["The remaining notes are on the crystal's structure and ground state.", "The magnetic order is undecided, since the states that were compared may fill their orbitals differently.", "Without a U, the gap in r²SCAN of a compound with moments on an open d shell can be several times too narrow."]}, "run_times": {"this_property": ["The learned potential PET-OMat, first guess at the structure, which DFT may not use (40 atoms): 10 s on 4 vCPUs (Intel Xeon).", "The learned potential PET-OMat, screening and relaxations of candidate slabs, 5 runs: from 13 s (at most 96 atoms) to 9.3 min (at most 200 atoms, 9 faces) on 16 vCPUs, summing to 18 min.", "r²SCAN relaxation in a fixed cell, 7 runs (spin-polarised, cell with vacuum): from 2.5 min (80 atoms, 12 k-points, 7 steps) to 30 min (120 atoms, 6 k-points, 13 steps) on 16 vCPUs, summing to 1.8 h.", "r²SCAN relaxation in a fixed cell, 2 runs (16 k-points, spin-polarised, cell with vacuum): 34 min (200 atoms, 7 steps) and 37 min (120 atoms, 15 steps) on 32 vCPUs (Intel Xeon).", "r²SCAN single point, 16 runs (spin-polarised): from 36 s (40 atoms, 60 k-points) to 30 min (200 atoms, 9 k-points, cell with vacuum) on 16 vCPUs, summing to 2.0 h.", "r²SCAN single point, 2 runs (30 k-points, spin-polarised, cell with vacuum): 28 min (120 atoms) and 42 min (200 atoms) on 32 vCPUs (Intel Xeon).", "r²SCAN single point with band energies, 5 runs (spin-polarised): from 22 s (40 atoms, 12 k-points, bands at 1 k-point) to 36 min (200 atoms, 9 k-points, bands at 14 k-points, cell with vacuum) on 16 vCPUs (Intel Xeon), summing to 63 min.", "r²SCAN single point with band energies (200 atoms, 30 k-points, bands at 14 k-points, spin-polarised, cell with vacuum): 77 min on 32 vCPUs (Intel Xeon).", "HSE06 single point with band energies (40 atoms, 12 k-points, bands at 6 k-points, spin-polarised): 2.7 min on 32 vCPUs (Intel Xeon).", "HSE06 single point, 2 runs (80 atoms, 6 k-points, spin-polarised, cell with vacuum): 24 to 50 min each on 16 vCPUs (Intel Xeon).", "HSE06 single point, 2 runs (120 atoms, 4 k-points, spin-polarised, cell with vacuum): 27 to 39 min each on 32 vCPUs (Intel Xeon).", "Together these used 254 vCPU-hours.", "These runs were for 4 cuts of its faces together."]}}